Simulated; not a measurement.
{"formula": "AgMg2WO6", "space_group": "P2_1/c", "property": "band gap", "method": {"name": "HSE06, without phonons or spin–orbit coupling, but for the values that name the coupling", "program": "dft", "known_error": "We have no test on such magnets, and in our tests on 44 magnetic insulators of 3d metals HSE06 missed the measured gap by 0.7 eV on average."}, "notes": ["Whether the gap is direct is judged in the zone of the magnetic cell, which is twice as large as the crystal's primitive cell and folds its bands.", "That is with the moments along c, and is only an estimate, since a magnet's band edges may be other states in the two methods.", "The remaining notes are on the crystal's structure and ground state.", "r²SCAN can choose the wrong magnetic order, or give one to a crystal that really has none."], "values": {"band_gap_eV": 1.74, "gap_type": "indirect", "least_direct_gap_eV": 1.86, "band_gap_with_spin_orbit_eV": 1.73, "sizes_of_the_largest_moments_within_atomic_spheres_μB": {"Ag": 0.46, "O": 0.12}}, "structure": {"cell": {"a": 5.133, "b": 5.313, "c": 9.688, "beta": 121.1}, "sites": [["Ag", "2a", 0, 0, 0], ["Mg", "4e", 0.2109, 0.0276, 0.713], ["W", "2d", 0.5, 0, 0.5], ["O", "4e", 0.1547, 0.1683, 0.4744], ["O", "4e", 0.2132, 0.729, 0.3731], ["O", "4e", 0.4516, 0.1505, 0.3093]], "relaxed_in": "r²SCAN", "starting_structure": "a calculated one from the Materials Project"}, "ground_state": {"method": "r²SCAN", "program": "dft", "energy_above_hull_meV_per_atom": 111, "band_gap_eV": 0.56, "band_gap_with_spin_orbit_eV": 0.56, "magnetic_order": "antiferromagnetic"}, "notes_on_the_results": {"notes": ["The gap with spin–orbit coupling is HSE06's, less the 0.01 eV that the coupling takes from the gap in r²SCAN on this structure.", "The remaining notes are on the crystal's structure and ground state.", "Another structure of this formula, one from the Materials Project in space group P1, lies 14 meV per atom below the crystal."]}, "run_times": {"this_property": ["HSE06 single point with band energies (40 atoms, 16 k-points, bands at 5 k-points, spin-polarised): 2.0 min on 32 vCPUs (Intel Xeon)."]}}